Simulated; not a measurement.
{"reaction": "InMe2(dmp) → InMe(dmp) + Me", "what": "Loss of Me from (3-dimethylaminopropyl)dimethylindium (DADI) as a radical, in the gas", "ligands": {"Me": "methyl", "dmp": "3-dimethylaminopropyl"}, "about": "Each species is calculated as one uncharged molecule in vacuum, in its lowest form found, whatever its form in a real solid, liquid or vapour. Molecules are chosen to fill series, and some have never been made.", "series": ["Loss of Me from InMe2Z as a radical, in the gas"], "method": {"program": "The DFT code, in Gaussian basis sets, with all electrons and scalar relativity (X2C).", "structures": "Shapes, conformers and spins were searched with the learned potential OrbMol-v2. The lowest few of each spin were then relaxed in PBE0-D3(BJ), which also gave the harmonic vibrations. That used x2c-TZVPPall on C and H, and the energies' basis on other atoms.", "energies": "Single points on those structures, each with a search for lower electronic states, in x2c-TZVPPall (quadruple zeta from K on) with added diffuse functions, and with no counterpoise correction. Open shells are unrestricted, and so is a singlet where that lowers it. Each species has the spin that is lowest in ωB97M-V, which is the main method. ωB97M(2) is a double hybrid.", "CCSD(T)": "On restricted Hartree–Fock orbitals, in x2c-TZVPPall, plus MP2's change on going to x2c-QZVPPall with added diffuse functions. Hf to Hg instead have cc-pwCVTZ-PP and cc-pwCVQZ-PP, with core potentials. The valence is correlated, with any shells just under it, and the rest is frozen. It isn't extrapolated to a complete basis.", "thermal_terms": "An ideal gas at 1 bar, of rigid rotors with PBE0-D3(BJ)'s unscaled harmonic vibrations. The entropy of modes under about 100 cm⁻¹ is damped by Grimme's formula. Only one conformer counts, so entropies and free energies of floppy molecules are rough. All the methods share these terms, and the spin–orbit shift.", "charges_and_bond_orders": "Intrinsic charges and spin populations come from the DFT code's own form of intrinsic atomic orbitals, and bond orders are Wiberg–Mayer indices in similar orbitals.", "spin_orbit_coupling": "Its shift is that of self-consistent two-component PBE0, in a triple-zeta basis with spin–orbit core potentials on heavy atoms. A light degenerate radical has its first-order lowering instead, and a free F, Cl or Br atom has its hydride's shift plus that lowering (an atom's from the DFT code's built-in PBE atom)."}, "check_against_measurements": "This reaction counts as unchecked, as the check had too few cases like it. On 36 measured main-group bond enthalpies (nearly all to H, halogens or alkyls, and none of them to Ga or In), ωB97M-V is off by a mean of 10 kJ/mol (3.1%), and passes the marks that were set beforehand.", "check_of_the_search": "Of 139 random reactions that were searched again, with 2.5 times the effort and other random starts, 0 of 263 species and 2 of 32 saddles came out over 4 kJ/mol lower. The largest fall in a barrier was 41 kJ/mol (13%). The reaction enthalpies moved by a mean of 0.1 kJ/mol (0.04%). That leaves out 1 whose repeat hadn't ended.", "products_less_reactants": {"enthalpy_at_298_K_kJ_per_mol": {"ωB97M-V": 280.5, "PBE0-D3(BJ)": 266.3, "r²SCAN-D4": 247.5, "ωB97M(2)": 279.9, "CCSD(T)": 276.0}, "agreement": "The 5 values agree on its sign. They span 33 kJ/mol, or 12% of ωB97M-V's.", "its_parts_kJ_per_mol": {"ωB97M-V electronic energy": 293.4, "spin–orbit shift": 0.0, "PBE0-D3(BJ) zero-point energy": -16.7, "heating to 298 K": 3.8}, "PBE0-D3(BJ)_entropy_at_298_K_J_per_mol_K": 155, "ωB97M-V_Gibbs_energy_at_1_bar_kJ_per_mol": {"298 K": 234, "500 K": 202, "700 K": 169}, "D3(BJ)_dispersion's_part_of_PBE0's_value_kJ_per_mol": 9.4}, "the_broken_bond_in_PBE0-D3(BJ)": {"ligand": "Me", "distances_Å": {"In–C": 2.178}, "bond_order": 0.83, "relaxed_force_constant_N_per_m": 177, "ligand's_intrinsic_charge_e": -0.36, "ligand's_Bader_charge_e": -0.45, "electronic_energy_to_part_the_unrelaxed_fragments_kJ_per_mol": 317, "their_relaxation_afterwards_kJ_per_mol": {"the rest": -2, "the ligand": -36}}, "ceilings_on_the_rate": {"method": "A rough ceiling, as no path was searched: the equilibrium constant, times the rate at which the two products would rejoin if every collision of hard spheres 5 Å across did so, and at most kT/h. A barrier to rejoining, a change of spin or the need to line up makes the real rate lower, perhaps by powers of ten. It's the forward rate alone, in the high-pressure limit, so a small molecule at a reactor's pressure can be far slower, and a surface far faster. The rates aren't checked against measurements, and an error of 10 kJ/mol changes one 8-fold at 300 °C. The methods share their entropies, whose error can be tenfold too, and isn't in the spread.", "200 °C": {"log10_of_the_rate_per_s": {"ωB97M-V": -12.7, "PBE0-D3(BJ)": -11.2, "r²SCAN-D4": -9.1, "ωB97M(2)": -12.7, "CCSD(T)": -12.2}, "spread_across_methods_in_powers_of_ten": 3.6, "in_ωB97M-V": {"set_by": "the products' parting", "ΔH_kJ_per_mol": 280, "log10_of_the_prefactor_of_exp(−ΔH/RT)_per_s": 18.2}}, "300 °C": {"log10_of_the_rate_per_s": {"ωB97M-V": -7.3, "PBE0-D3(BJ)": -6.0, "r²SCAN-D4": -4.3, "ωB97M(2)": -7.3, "CCSD(T)": -6.9}, "spread_across_methods_in_powers_of_ten": 3.0, "in_ωB97M-V": {"set_by": "the products' parting", "ΔH_kJ_per_mol": 280, "log10_of_the_prefactor_of_exp(−ΔH/RT)_per_s": 18.2}}, "400 °C": {"log10_of_the_rate_per_s": {"ωB97M-V": -3.5, "PBE0-D3(BJ)": -2.4, "r²SCAN-D4": -1.0, "ωB97M(2)": -3.5, "CCSD(T)": -3.2}, "spread_across_methods_in_powers_of_ten": 2.6, "in_ωB97M-V": {"set_by": "the products' parting", "ΔH_kJ_per_mol": 279, "log10_of_the_prefactor_of_exp(−ΔH/RT)_per_s": 18.1}}}, "species": [{"species": "InMe2(dmp)", "name": "(3-dimethylaminopropyl)dimethylindium (DADI)", "formula": "C7H18InN", "spin": "singlet", "starts_relaxed": {"by the learned potential": 24, "by DFT, until clearly higher": 1}, "in_PBE0-D3(BJ)": {"bonds_to_the_centre": [{"ligand": "Me", "count": 2, "distances_Å": {"In–C": 2.176}, "bond_order": 0.83, "relaxed_force_constant_N_per_m": 178, "ligand's_intrinsic_charge_e": -0.36}, {"ligand": "dmp", "count": 1, "binds": "by 2 of its 2 possible donor atoms", "distances_Å": {"In–C": 2.196, "In–N": 2.426}, "sum_of_those_bonds'_orders": 1.1, "ligand's_intrinsic_charge_e": -0.16}], "angles_degrees": {"C–In–C": [119, 120], "C–In–N": [81, 101]}, "centre's_charge_e": {"intrinsic": 0.88, "Bader": 1.26}, "dipole_moment_D": 3.26, "highest_filled_level_eV": -6.17, "orbital_gap_eV": 5.82, "zero_point_energy_kJ_per_mol": 626.5, "entropy_at_298_K_J_per_mol_K": 488, "strongest_harmonic_infrared_bands_[cm⁻¹,km/mol]": [[716, 55], [3003, 116], [3021, 89], [3042, 55], [3129, 73]], "atoms_Å": "In 0.000 0.000 0.000; C 1.605 -1.017 -1.061; H 1.815 -1.979 -0.589; H 2.527 -0.433 -1.053; H 1.329 -1.215 -2.099; C -2.015 -0.818 -0.120; H -2.750 -0.123 0.290; H -2.079 -1.745 0.453; H -2.291 -1.049 -1.151; C 0.456 1.481 1.556; C 0.700 2.809 0.846; C -0.303 3.053 -0.271; N -0.245 2.022 -1.318; C -1.458 2.028 -2.123; C 0.920 2.203 -2.176; H 1.318 1.201 2.162; H -0.399 1.567 2.233; H 1.715 2.839 0.436; H 0.638 3.665 1.530; H -0.168 4.046 -0.725; H -1.311 3.022 0.152; H -1.403 1.243 -2.878; H -2.323 1.834 -1.489; H -1.597 2.992 -2.632; H 0.873 3.164 -2.706; H 0.964 1.396 -2.907; H 1.834 2.171 -1.586"}}, {"species": "InMe(dmp)", "name": "(3-dimethylaminopropyl)(methyl)indium", "formula": "C6H15InN", "spin": "doublet", "⟨S²⟩_in_ωB97M-V": 0.753, "starts_relaxed": {"by the learned potential": 24, "by DFT, until clearly higher": 1}, "in_PBE0-D3(BJ)": {"bonds_to_the_centre": [{"ligand": "Me", "count": 1, "distances_Å": {"In–C": 2.203}, "bond_order": 0.86, "relaxed_force_constant_N_per_m": 154, "ligand's_intrinsic_charge_e": -0.35}, {"ligand": "dmp", "count": 1, "binds": "by 2 of its 2 possible donor atoms", "distances_Å": {"In–C": 2.223, "In–N": 2.466}, "sum_of_those_bonds'_orders": 1.13, "ligand's_intrinsic_charge_e": -0.13}], "angles_degrees": {"C–In–C": [118], "C–In–N": [80, 99]}, "centre's_charge_e": {"intrinsic": 0.48, "Bader": 0.77}, "centre's_intrinsic_spin_population": 0.76, "dipole_moment_D": 3.4, "highest_filled_level_eV": -4.18, "orbital_gap_eV": 2.63, "zero_point_energy_kJ_per_mol": 531.6, "entropy_at_298_K_J_per_mol_K": 448, "strongest_harmonic_infrared_bands_[cm⁻¹,km/mol]": [[1502, 40], [2990, 59], [2999, 122], [3018, 85], [3039, 58]], "atoms_Å": "In 0.000 0.000 0.000; C 0.138 -1.793 1.272; H -0.572 -1.711 2.096; H -0.096 -2.696 0.707; H 1.145 -1.880 1.688; C 1.444 1.648 0.374; C 2.427 1.667 -0.786; C 2.869 0.267 -1.186; N 1.754 -0.576 -1.635; C 2.120 -1.984 -1.607; C 1.312 -0.205 -2.974; H 0.948 2.611 0.497; H 1.955 1.413 1.313; H 1.984 2.172 -1.649; H 3.335 2.236 -0.549; H 3.311 -0.224 -0.314; H 3.643 0.301 -1.967; H 1.268 -2.592 -1.912; H 2.960 -2.195 -2.283; H 2.400 -2.273 -0.594; H 0.459 -0.820 -3.260; H 2.117 -0.345 -3.709; H 0.995 0.837 -2.993"}}, {"species": "Me", "name": "methyl radical", "formula": "CH3", "smiles": "[CH3]", "spin": "doublet", "⟨S²⟩_in_ωB97M-V": 0.753}], "run_times": ["search over shapes, conformers and spins, with the learned potential OrbMol-v2, 3 runs (4 to 27 atoms): 14 to 131 s each on 4 vCPUs (AMD EPYC).", "PBE0-D3(BJ) relaxations and vibrations, in the DFT code (27 atoms): 184 s on 16 vCPUs (AMD EPYC).", "single points in four functionals, with PBE0's charges and bond orders, in the DFT code (27 atoms): 122 s on 16 vCPUs (AMD EPYC).", "PBE0-D3(BJ) relaxations and vibrations, in the DFT code (23 atoms): 356 s on 8 vCPUs (AMD EPYC).", "single points in four functionals, with PBE0's charges and bond orders, in the DFT code (23 atoms): 166 s on 8 vCPUs (AMD EPYC).", "PBE0-D3(BJ) relaxations and vibrations, in the DFT code (4 atoms): 14 s on 4 vCPUs (Intel Xeon).", "single points in four functionals, with PBE0's charges and bond orders, in the DFT code (4 atoms): 15 s on 4 vCPUs (AMD EPYC).", "PBE0 single points without and with spin–orbit coupling, in the DFT code, 2 runs (23 to 27 atoms): 22 to 87 s each on 8 vCPUs (AMD EPYC).", "CCSD(T) in a triple-zeta basis, and MP2 in a quadruple-zeta one, in the DFT code, 2 runs (23 to 27 atoms): 31 to 54 s each on one H200.", "PBE0 single points without and with spin–orbit coupling, in the DFT code (4 atoms): 3 s on 4 vCPUs (AMD EPYC).", "CCSD(T) in a triple-zeta basis, and MP2 in a quadruple-zeta one, in the DFT code (4 atoms): 4 s on 4 vCPUs (AMD EPYC).", "PBE0-D3(BJ) single points of the two unrelaxed fragments, in the DFT code (23 atoms): 10 s on 8 vCPUs (AMD EPYC)."]}